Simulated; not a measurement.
{"formula": "PbCO3", "space_group": "Pnma", "property": "point defect", "of": {"defect": "Tl on Pb's site"}, "method": {"name": "HSE06 supercell at one k-point, with the atoms held where r²SCAN left them after a search in PBEsol, and corrected for its size", "program": "VASP 6.6.1, with our DFT code for the band gap and the permittivities, and pydefect 0.10.1 for the correction"}, "notes": ["Charges from +1 to −1 were calculated, in a supercell of 80 atoms whose images lie 10.5 Å apart. There, at one mean-value k-point, away from Γ, VASP relaxed nine defect structures with PBEsol, and then, with r²SCAN, the best at each charge that the defect held. A relaxation stops, often at its first step in the second functional, once it is predicted to gain under 4 meV more in the first or 8 meV in the second, and that gain is counted. One that runs out of steps may have up to 50 meV left. The size correction (after Kumagai and Oba) uses a static permittivity of 20 to 34 by axis.", "Spin–orbit coupling is left out, and could move a level in the 6p shell of Tl by half an eV or more, though hardly one in its 6s shell.", "Only the nearest neighbours are listed, so longer bonds may be left out.", "In such a compound of Pb, HSE06's gap may be too wide as well as too narrow, and the levels' depths err with it.", "The remaining notes are on the crystal's structure and ground state.", "The gap in r²SCAN is typically 20 to 30% too narrow, by our tests.", "With spin–orbit coupling a gap in r²SCAN is usually too narrow, so it needn't be nearer the real one than the gap without."], "caution": "Some of these results are doubtful; see the notes after them.", "values": {"host_band_gap_eV": 4.63, "stable_charges": null, "transition_levels": [{"charges": "+1/-1", "above_valence_band_eV": null, "below_conduction_band_eV": null}]}, "structure": {"cell": {"a": 6.094, "b": 5.189, "c": 8.529}, "sites": [["Pb", "4c", 0.2459, 0.25, 0.0831], ["C", "4c", 0.0886, 0.25, 0.7397], ["O", "4c", 0.097, 0.25, 0.5888], ["O", "8d", 0.0906, 0.0351, 0.8155]], "relaxed_in": "r²SCAN", "starting_structure": "a calculated one from the Materials Project"}, "ground_state": {"method": "r²SCAN", "program": "our DFT code", "energy_above_hull_meV_per_atom": 0, "magnetic_order": "none"}, "notes_on_the_results": {"notes": ["VASP then ran HSE06 on three of the defect's structures and on the perfect cell, with the atoms held. Those are the states that were stable in r²SCAN or might become so, and the hybrid hasn't tested any other charge. The valence-band top is the perfect cell's highest level, moved by r²SCAN's step from its k-point to the true top, and the gap of 4.6 eV is HSE06's by our DFT code. These values leave out spin–orbit coupling, which narrows the ground state's gap by 0.27 eV.", "The study in r²SCAN has these doubts. At a charge of +1, but for the move of the valence-band top to HSE06's, holes are bound hardly more deeply than in the perfect crystal, if at all, and may lie on the host. So that charge isn't counted. Whether a charge more positive than −1 is stable isn't known, since that turns on an energy that this method can't give. The hybrid ran only on its structures, so a level beside a charge of +1 isn't settled here either.", "As the Fermi level rises through the gap, the defect's charge seems to go from +1 to −1. (+1/−1) isn't settled, and came out 1.56 eV above the valence-band top and 3.07 eV below the conduction-band bottom. It takes more than one electron at once (negative U), and there the charge 0 lies 0.37 eV higher.", "Counting from the valence-band top, the study from r²SCAN's energies, in the same gap, has (+1/−1) at 1.47 eV. Not all of that study's levels are settled.", "At a charge of −1, it has 9 O at 2.81 to 2.94 Å and 3 C at 3.23 Å, where Pb had 9 O at 2.59 to 2.77 Å and 3 C at 3.09 Å. At a charge of +1, it has 7 O at 2.23 to 2.59 Å and 3 C at 2.78 to 3.07 Å, where Pb had 9 O at 2.59 to 2.77 Å and 3 C at 3.09 Å (of which 2 O are now 2.88 to 3.14 Å away).", "The remaining notes are on the crystal's structure and ground state.", "The crystal's relaxation began in space group P2_1/c with 20 atoms in the primitive cell, and ended within 0.03 Å of the higher symmetry of space group Pnma."], "on_the_method": {"known_error": "Only two deep acceptors' levels were checked, which were 0.06 and 0.13 eV deeper than measured."}}, "run_times": {"this_property": ["Our DFT code, r²SCAN single point, 2 runs (20 atoms): 13 s (36 k-points) and 24 s (144 k-points) on 4 vCPUs (AMD EPYC).", "Our DFT code, HSE06 single point with band energies (20 atoms, 24 k-points, bands at 1 k-point): 44 s on 16 vCPUs (AMD EPYC).", "Our DFT code, r²SCAN single point with band energies (20 atoms, 90 k-points, bands at 4 k-points): 19 s on 4 vCPUs (AMD EPYC).", "Our DFT code, r²SCAN DFPT Γ-point phonons, permittivity and Born charges with their ground state (20 atoms, 36 k-points, further k-points of its own for the field's response): 36 s on 16 vCPUs (AMD EPYC).", "pydefect, finite-size charge corrections, 10 runs: 2 to 4 s each on 4 vCPUs (AMD EPYC), summing to 23 s.", "Its runs, timed or not, include those on the perfect crystal, and the semilocal search for the defect's structures."]}}